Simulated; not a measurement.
{"formula": "MnGe2", "space_group": "I4/mcm", "property": "plasma frequency and Fermi velocity", "method": {"name": "r²SCAN", "program": "The DFT code and BoltzTraP2 26.3.1", "known_error": "In our tests on 28 metals, its plasma frequencies missed the measured ones by 13% in the median and were mostly too high, most of all in the magnets Fe and FeSn, at 1.7 and 2.6 times the measured."}, "notes": ["BoltzTraP2 interpolated the bands from 496 irreducible k-points. The sums over the Fermi surface are at 300 K, without spin–orbit coupling, averaged over magnetic domains. The plasma frequency is Drude's, unscreened. All electrons are taken to have one mean free path λ, which isn't calculated. Correlations that make electrons heavier are left out.", "These are the figures of the magnetic order that is given, and can change much with that order.", "The remaining notes are on the crystal's structure and ground state.", "r²SCAN can give a metal moments that are too large, or that the real one lacks, and can choose the wrong order."], "caution": "The crystal's structure or ground state is in some doubt; see the notes after the results.", "values": {"plasma_frequency_eV": 4.3, "rms_fermi_velocity_1e5_m_per_s": 4.84, "resistivity_times_mean_free_path_1e-16_ohm_m2": 13.9, "lowest_plasma_frequency_eV": 4.23, "highest_plasma_frequency_eV": 4.33, "resistivity_times_mean_free_path_along_best_axis_1e-16_ohm_m2": 13.6, "resistivity_times_mean_free_path_along_worst_axis_1e-16_ohm_m2": 14.5}, "structure": {"cell": {"a": 6.015, "c": 5.041}, "sites": [["Mn", "4a", 0, 0, 0.25], ["Ge", "8h", 0.1551, 0.6551, 0]], "relaxed_in": "r²SCAN", "starting_structure": "a calculated one from the Materials Project"}, "ground_state": {"method": "r²SCAN", "program": "dft", "energy_above_hull_meV_per_atom": 172, "magnetic_order": "antiferromagnetic"}, "notes_on_the_results": {"notes": ["The plasma frequency is 4.33 eV in the ab plane and 4.23 along c, with a root mean square of 4.30.", "The resistivity times λ is 13.6 × 10⁻¹⁶ Ω m² in the ab plane and 14.5 along c, with a harmonic mean of 13.9.", "The remaining notes are on the crystal's structure and ground state.", "In its magnetic order, a distortion shifts atoms by up to 0.02 Å, which is averaged out in the structure that is given."]}, "run_times": {"this_property": ["r²SCAN single point with band energies, 5 runs (12 atoms, 500 k-points, spin-polarised): from 14 s (bands at 78 k-points) to 46 s (bands at 496 k-points) on 16 vCPUs (AMD EPYC), summing to 2.5 min.", "BoltzTraP2, band interpolation and Boltzmann transport, 3 runs (12 atoms, 14 bands): from 8 s (78 irreducible k-points) to 12 s (496 irreducible k-points) on 4 vCPUs (AMD EPYC), summing to 28 s.", "Together these used 41 vCPU-minutes."]}}